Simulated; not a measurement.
{"formula": "SrAuAs", "space_group": "P6_3/mmc", "property": "optical response and colour of a metal", "method": {"name": "r²SCAN", "program": "dft", "known_error": "In our tests on 21 metals, its reflectance near 633 nm missed the measured one by 4 percentage points in the median, but by 19 to 28 in copper, TiN and AuAl₂, and in an earlier test by 38 in VN."}, "notes": ["The spectrum is that of independent particles, without local fields or spin–orbit coupling. The free electrons' damping isn't calculated, but taken as 0.1 eV. The transitions between bands are smeared by 0.1 eV, and their lifetimes, which would smooth peaks and dips, are left out.", "A reflectance is a flat surface's at normal incidence, and the colour is that of its mirror reflection in daylight. They and ε are means over polarisations. The film is free-standing and has that mean ε, and the sunlight is AM1.5G. The sphere is far smaller than the wavelength, and a value for a range is a mean over photon energy.", "r²SCAN puts the filled d bands of Au too high, so any transitions from them begin too low, in a true metal by some tenths of an eV."], "caution": "Some of these results are doubtful; see the notes after them.", "values": {"unscreened_plasma_energy_of_free_electrons_eV": null, "polarisation_of_plasmon_and_onset": "none, as they are those of the mean ε", "lowest_plasmon_eV": null, "interband_onset_eV": null, "reflectance_percent": {"450 nm": 45, "550 nm": 49, "633 nm": 41, "650 nm": 39}, "permittivity_at_633_nm": {"ε1": 18, "ε2": 6.9}, "interband_ε2": {"0.5 eV": 9.3, "0.75 eV": 10, "1 eV": 9.5, "1.25 eV": 7.9, "1.5 eV": 6.1, "2 eV": 8.3, "3 eV": 12, "5 eV": 6.1}, "colour_CIELAB": {"L*": 74, "a*": -5, "b*": 2, "C*": 5}, "sunlight_absorbed_by_an_opaque_piece_percent": 60, "daylight_through_a_10_nm_film_percent": 24, "width_of_hyperbolic_range_eV": 0.0, "absorption_of_a_small_sphere_in_water_um2_per_um3": {"400 to 700 nm": 11, "700 to 1350 nm": 3.1}, "mean_interband_ε2_from_800_to_2500_nm": 8.8}, "structure": {"cell": {"a": 4.487, "c": 8.526}, "sites": [["Sr", "2a", 0, 0, 0], ["Au", "2c", "1/3", "2/3", 0.25], ["As", "2d", "1/3", "2/3", 0.75]], "relaxed_in": "r²SCAN", "starting_structure": "a calculated one from the Materials Project"}, "ground_state": {"method": "r²SCAN", "program": "dft", "energy_above_hull_meV_per_atom": 0, "magnetic_order": "none"}, "notes_on_the_results": {"notes": ["In this method it is a semimetal, whose few free carriers depend on how the Fermi level is smeared. Their plasma energy comes out about 1.3 eV (1.6 across c and 0.4 along c), which is too rough to count as a value, and the plasmon gets none either.", "Up to 8 eV, the mean ε₂ of the transitions between bands has local peaks of 10 at 0.7 eV, 20 at 2.3 eV and 5.0 at 7.3 eV. It is already over 1 at 0.3 eV, the lowest energy that is looked at, so no onset is given.", "The absorption of a small sphere of it in water has no strong, clear peak between 0.5 and 5 eV, but rises to 61 μm² per μm³ by 5 eV. The sphere's plasmon needs ε₁ near −3.5 and a small ε₂.", "From 4.21 eV to 6.60 eV, ε₁ is negative for one polarisation and positive for another, and that is the widest of several such stretches. But to count as hyperbolic it has to be larger in size than ε₂ in both, and no such range is 0.05 eV wide. Within that stretch it comes nearest at 5.04 eV, where ε is −2.2 + 6.4i across c and 4.9 + 5.1i along c."]}, "run_times": {"this_property": ["r²SCAN single point with independent-particle optics (6 atoms, 500 k-points, 52 empty bands): 24 min on 4 vCPUs (AMD EPYC)."]}}